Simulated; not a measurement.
{"material": "amorphous SiO₂/largely crystalline HfO₂ with an oxide layer of 75% Zr and 25% Sc", "family": "dipole layers between amorphous silica and largely crystalline hafnia", "design": {"dopant": "Zr", "codopant": "Sc", "share": 25}, "added_cations_1e14_per_cm2": {"Sc": 1.81, "Zr": 5.44}, "method": "Learned potentials made this structure. NEP89 quenched the two films, and PET-MAD relaxed them, and then, with every mass set to 25 u, melted the middle of the stack at 5000 K, held it at 3200 K for 4.5 ps, cooled it to 1400 K in 9 ps and then to 100 K, and relaxed it. r²SCAN at 500 eV (PAW, Γ point, dipole correction) then relaxed it for up to 12 steps, towards 0.12 eV/Å. Atoms tagged 0 stayed where the potentials put them, and those tagged 2 moved as one body. The undoped stacks' and crystalline oxides' values were calculated beforehand in the DFT code, with the same PAW files. A threshold shift is the vacuum step of a blank, which is the same stack with a layer of HfO₂, less this stack's.", "check_against_measurements": "This method missed its check: for six elements, differences between mean shifts were 0.32 V off, where 0.25 was allowed and predicting no change gives 0.44. That supports a large change's direction, and not its size. The other quantities are unchecked. Measured with Sc alone, in other stacks: −0.05 V for a whole film of its oxide, with fixed charge taken out (Adachi et al., ECS Transactions 11(4), 157, 2007). No measured shift was compared for Zr.", "limits": "There is no silicon channel, gate metal or fixed charge, and the layer was put at the interface by hand. The potentials have no explicit long-range electrostatics. PET-MAD's energies favour large dipoles more than r²SCAN's do, so it probably exaggerates differences between layers. The slab's free faces can set its gap. The melt's height is fixed by an assumed volume for each oxide, which the added thickness mostly repeats.", "note": "This is one small glass. Its step scatters from glass to glass by 0.6 to 1.2 V, depending on the layer, so only the mean of many is a prediction. A state's shares are as the DFT code divides it among the atoms, and another division would give other shares.", "zero_of_the_shifts": "The blank only adds HfO₂ to HfO₂, which should shift nothing, yet its vacuum step lies 0.26 ± 0.05 V from that of the stack with no layer, for an unknown cause. So the zero of these shifts is unsure by about that much, and those from the blank were mostly more negative than the measured ones. This layer's mean shift is negative from the blank and positive from the stack with no layer, so the calculation doesn't show which way it moves a threshold.", "threshold_shift_of_all_cells_V": {"mean": -0.095, "standard_error": 0.066, "cells": 127, "mean_from_the_stack_with_no_layer": 0.167}, "r2SCAN": {"vacuum_step_hafnia_less_silica_eV": -1.02, "slab_gap_eV": 4.092, "highest_filled_state_shares": {"Si": 0.0, "O": 0.96, "Hf": 0.04, "Zr": 0.0, "Sc": 0.0}, "lowest_empty_state_shares": {"Si": 0.01, "O": 0.37, "Hf": 0.21, "Zr": 0.38, "Sc": 0.03}, "threshold_shift_V": -0.228, "largest_force_left_eV_per_angstrom": 0.112, "dopants": {"Sc": {"effective_coordination_number": 4.33, "oxygen_bond_angstrom": 2.038, "share_of_its_oxygens_on_Si": 0.73, "share_of_its_oxygens_on_Hf": 0.64}, "Zr": {"effective_coordination_number": 5.28, "oxygen_bond_angstrom": 2.076, "share_of_its_oxygens_on_Si": 0.2, "share_of_its_oxygens_on_Hf": 0.84}}, "Si_O_Si_bridges": 42, "oxygens_on_one_Si": 12, "O_O_bonds": 0}, "structure_from_the_learned_potentials": {"cell_angstrom": [10.5, 10.5, 29.0], "elements": "Si O O O O O O Si O Si O O Si O Si Si O O O O O O O Si O Si Si Si O Si O O Si O Si O O O Si Si O O O O O O Si Si O O O O O O Si Si O O O O O Si Si O O O O Si O Si O Si Hf O O Hf O O Hf Hf Hf O O Hf O O Hf O O O O O O Hf Hf O O Hf O O O O O O O O Hf O O Hf O O Hf Hf O O Hf O O O O O O Hf O Hf O O O Hf O O O Hf Hf Hf Hf O O O O O Hf Hf O O O Zr O O Zr Zr O O O Zr Sc O Zr Sc Zr O O O O O O", "tags": "11101010101011101001100101010110001111101001011000011100110100110100000121111222111222112121221211121112111222122122121122212111121221212121222211111111111111111111111", "positions_angstrom": [[0.574, 6.24, 13.246], [7.464, 8.89, 11.034], [10.127, 8.943, 11.635], [4.388, 4.452, 6.107], [4.817, 8.619, 11.538], [7.135, 4.186, 6.04], [1.442, 9.242, 15.51], [8.097, 5.47, 6.416], [8.614, 3.101, 9.462], [2.338, 1.19, 5.852], [6.082, 1.429, 9.853], [5.652, 2.505, 7.485], [5.424, 6.258, 9.049], [8.334, 5.199, 10.916], [0.975, 3.773, 10.532], [0.326, 8.301, 8.477], [9.024, 0.26, 10.203], [5.387, 7.601, 8.085], [7.51, 8.94, 7.018], [8.215, 3.026, 12.557], [3.459, 1.845, 9.569], [2.685, 3.723, 7.82], [7.8, 0.941, 7.609], [4.735, 2.085, 10.577], [9.202, 10.196, 5.463], [8.519, 4.645, 12.418], [0.176, 9.542, 5.794], [6.984, 6.621, 14.256], [9.549, 5.746, 5.715], [3.675, 8.825, 12.666], [1.074, 6.829, 11.834], [5.148, 8.707, 5.823], [6.307, 1.23, 8.256], [0.181, 9.492, 7.408], [1.092, 8.352, 11.26], [10.046, 4.95, 13.01], [9.378, 8.257, 9.257], [3.973, 5.918, 9.692], [8.94, 4.669, 9.441], [5.132, 10.328, 6.079], [2.387, 4.334, 10.988], [1.743, 5.409, 5.879], [5.978, 4.854, 8.321], [4.938, 3.69, 10.683], [0.517, 6.892, 7.686], [4.547, 1.534, 12.077], [3.917, 4.915, 10.987], [0.481, 6.482, 6.112], [0.49, 7.967, 5.327], [2.345, 2.781, 5.394], [3.814, 0.568, 5.534], [6.283, 6.709, 10.363], [1.409, 8.433, 9.662], [0.396, 2.918, 11.827], [2.765, 4.144, 6.249], [6.256, 7.944, 6.754], [0.04, 4.884, 9.81], [6.564, 7.546, 13.02], [8.501, 5.274, 7.991], [3.454, 7.685, 13.819], [6.557, 0.323, 5.417], [7.849, 10.387, 6.347], [6.274, 7.9, 11.466], [2.277, 9.176, 11.946], [1.267, 0.123, 5.222], [0.959, 2.542, 9.46], [5.297, 0.058, 7.705], [2.272, 2.344, 8.565], [1.971, 1.234, 7.435], [5.749, 4.013, 6.931], [7.004, 6.656, 6.136], [8.95, 9.203, 10.514], [9.953, 2.259, 23.343], [4.766, 0.374, 19.406], [6.498, 5.497, 17.649], [6.098, 5.665, 19.701], [9.46, 9.616, 15.936], [3.555, 4.008, 23.769], [2.113, 7.506, 22.248], [4.704, 5.756, 23.336], [0.608, 9.31, 19.648], [7.054, 3.926, 20.145], [3.812, 0.601, 16.068], [9.951, 5.758, 23.351], [5.953, 5.757, 21.751], [5.995, 0.506, 23.717], [1.146, 3.275, 13.828], [0.878, 3.784, 15.89], [8.803, 7.509, 23.778], [7.867, 1.018, 16.551], [8.807, 0.515, 23.778], [1.949, 0.178, 19.804], [8.804, 4.007, 23.773], [4.702, 9.254, 23.341], [9.609, 4.238, 16.747], [0.703, 9.252, 21.766], [6.32, 2.578, 17.997], [2.69, 7.167, 18.366], [7.064, 7.524, 20.148], [0.746, 4.01, 23.716], [1.836, 1.372, 14.24], [3.943, 10.058, 13.696], [7.247, 0.485, 20.008], [3.231, 9.255, 21.954], [4.556, 4.423, 19.765], [9.896, 2.015, 14.654], [10.327, 7.859, 16.12], [8.482, 2.259, 21.954], [0.747, 0.508, 23.716], [7.368, 7.508, 22.244], [3.332, 9.082, 17.666], [3.555, 7.506, 23.768], [9.954, 9.258, 23.353], [8.356, 1.369, 18.464], [8.481, 9.26, 21.967], [3.227, 5.757, 21.952], [5.994, 3.842, 16.477], [0.71, 2.257, 21.76], [3.528, 2.481, 18.584], [7.94, 3.779, 15.775], [0.701, 5.761, 21.764], [3.234, 2.255, 21.959], [5.996, 4.013, 23.716], [5.321, 2.598, 19.74], [3.556, 0.504, 23.772], [6.099, 9.31, 19.607], [1.474, 1.456, 17.203], [2.005, 5.277, 18.202], [4.002, 4.178, 16.266], [7.369, 0.509, 22.25], [4.781, 7.237, 18.856], [8.48, 5.76, 21.963], [5.995, 7.503, 23.712], [3.495, 9.063, 15.535], [7.366, 4.01, 22.244], [3.167, 0.521, 18.136], [4.702, 2.256, 23.348], [0.83, 8.154, 17.924], [5.956, 2.263, 21.766], [9.67, 10.444, 18.859], [0.745, 7.509, 23.726], [5.956, 9.252, 21.759], [2.117, 4.006, 22.243], [2.118, 0.505, 22.245], [3.639, 7.002, 16.356], [9.692, 6.138, 16.934], [3.154, 3.409, 13.818], [2.446, 3.619, 17.329], [10.444, 7.297, 14.233], [5.523, 8.775, 15.529], [7.388, 9.651, 15.741], [4.047, 1.608, 14.054], [5.76, 5.9, 15.108], [9.425, 3.017, 18.265], [4.285, 5.578, 12.386], [0.606, 0.594, 15.644], [3.741, 5.608, 14.252], [7.375, 0.212, 14.063], [5.635, 7.246, 16.904], [9.157, 1.984, 10.894], [7.836, 2.058, 14.467], [2.004, 7.728, 20.134], [7.654, 5.354, 13.542], [5.807, 2.533, 14.841], [1.724, 5.373, 13.96], [6.741, 8.968, 17.737], [7.774, 7.498, 15.396]]}, "structure_after_r2SCAN": {"cell_angstrom": [10.5, 10.5, 29.0], "elements": "Si O O O O O O Si O Si O O Si O Si Si O O O O O O O Si O Si Si Si O Si O O Si O Si O O O Si Si O O O O O O Si Si O O O O O O Si Si O O O O O Si Si O O O O Si O Si O Si Hf O O Hf O O Hf Hf Hf O O Hf O O Hf O O O O O O Hf Hf O O Hf O O O O O O O O Hf O O Hf O O Hf Hf O O Hf O O O O O O Hf O Hf O O O Hf O O O Hf Hf Hf Hf O O O O O Hf Hf O O O Zr O O Zr Zr O O O Zr Sc O Zr Sc Zr O O O O O O", "tags": "11101010101011101001100101010110001111101001011000011100110100110100000121111222111222112121221211121112111222122122121122212111121221212121222211111111111111111111111", "positions_angstrom": [[0.485, 6.29, 13.16], [7.376, 8.906, 10.912], [10.035, 8.988, 11.59], [4.388, 4.452, 6.107], [4.702, 8.701, 11.42], [7.135, 4.186, 6.04], [1.303, 9.302, 15.336], [8.097, 5.47, 6.416], [8.578, 3.118, 9.481], [2.338, 1.19, 5.852], [6.08, 1.457, 9.851], [5.652, 2.505, 7.485], [5.372, 6.247, 9.028], [8.276, 5.289, 10.838], [0.908, 3.747, 10.483], [0.326, 8.301, 8.477], [8.956, 0.272, 10.125], [5.387, 7.601, 8.085], [7.51, 8.94, 7.018], [8.076, 3.139, 12.482], [3.448, 1.838, 9.563], [2.685, 3.723, 7.82], [7.8, 0.941, 7.609], [4.722, 2.123, 10.55], [9.202, 10.196, 5.463], [8.436, 4.735, 12.34], [0.176, 9.542, 5.794], [6.883, 6.742, 14.166], [9.549, 5.746, 5.715], [3.585, 8.924, 12.571], [1.026, 6.897, 11.772], [5.148, 8.707, 5.823], [6.307, 1.23, 8.256], [0.181, 9.492, 7.408], [1.016, 8.429, 11.232], [9.99, 4.979, 12.882], [9.362, 8.243, 9.228], [3.893, 5.901, 9.606], [8.915, 4.682, 9.43], [5.132, 10.328, 6.079], [2.318, 4.304, 10.965], [1.743, 5.409, 5.879], [5.978, 4.854, 8.321], [4.896, 3.731, 10.63], [0.517, 6.892, 7.686], [4.533, 1.599, 12.048], [3.833, 4.926, 10.925], [0.481, 6.482, 6.112], [0.49, 7.967, 5.327], [2.345, 2.781, 5.394], [3.814, 0.568, 5.534], [6.17, 6.705, 10.372], [1.396, 8.487, 9.65], [0.284, 2.899, 11.753], [2.765, 4.144, 6.249], [6.256, 7.944, 6.754], [0.008, 4.889, 9.784], [6.431, 7.667, 12.947], [8.501, 5.274, 7.991], [3.363, 7.771, 13.705], [6.557, 0.323, 5.417], [7.849, 10.387, 6.347], [6.156, 7.967, 11.383], [2.162, 9.305, 11.913], [1.267, 0.123, 5.222], [0.931, 2.537, 9.404], [5.297, 0.058, 7.705], [2.272, 2.344, 8.565], [1.971, 1.234, 7.435], [5.749, 4.013, 6.931], [7.004, 6.656, 6.136], [8.879, 9.217, 10.441], [9.75, 2.408, 23.187], [4.59, 0.528, 19.281], [6.366, 5.631, 17.526], [5.914, 5.804, 19.56], [9.305, 9.721, 15.765], [3.353, 4.157, 23.614], [1.91, 7.655, 22.092], [4.501, 5.905, 23.18], [0.42, 9.42, 19.491], [6.862, 4.064, 19.988], [3.717, 0.71, 15.952], [9.749, 5.907, 23.196], [5.75, 5.906, 21.595], [5.792, 0.655, 23.561], [1.031, 3.34, 13.73], [0.675, 3.854, 15.766], [8.601, 7.658, 23.622], [7.752, 1.146, 16.412], [8.604, 0.664, 23.622], [1.757, 0.289, 19.631], [8.602, 4.156, 23.617], [4.499, 9.402, 23.186], [9.48, 4.39, 16.704], [0.5, 9.4, 21.61], [6.172, 2.685, 17.854], [2.52, 7.285, 18.221], [6.871, 7.674, 19.995], [0.544, 4.159, 23.56], [1.739, 1.448, 14.12], [3.858, 10.148, 13.604], [7.08, 0.621, 19.862], [3.028, 9.404, 21.798], [4.37, 4.561, 19.588], [9.779, 2.047, 14.438], [10.164, 7.973, 15.971], [8.28, 2.408, 21.798], [0.544, 0.657, 23.56], [7.166, 7.657, 22.088], [3.204, 9.198, 17.531], [3.352, 7.655, 23.613], [9.751, 9.406, 23.197], [8.198, 1.508, 18.338], [8.279, 9.409, 21.811], [3.024, 5.906, 21.797], [5.88, 3.978, 16.363], [0.507, 2.406, 21.605], [3.354, 2.608, 18.427], [7.855, 3.903, 15.686], [0.498, 5.91, 21.608], [3.031, 2.404, 21.804], [5.793, 4.162, 23.56], [5.14, 2.736, 19.589], [3.353, 0.653, 23.616], [5.92, 9.464, 19.466], [1.328, 1.528, 17.025], [1.812, 5.397, 18.002], [3.891, 4.323, 16.146], [7.167, 0.658, 22.094], [4.604, 7.351, 18.717], [8.278, 5.908, 21.807], [5.792, 7.652, 23.556], [3.357, 9.157, 15.411], [7.164, 4.158, 22.088], [3.006, 0.643, 17.995], [4.499, 2.405, 23.193], [0.698, 8.301, 17.755], [5.753, 2.412, 21.61], [9.5, 10.568, 18.678], [0.543, 7.658, 23.57], [5.753, 9.401, 21.603], [1.915, 4.155, 22.088], [1.916, 0.654, 22.089], [3.507, 7.111, 16.229], [9.557, 6.287, 16.853], [3.042, 3.484, 13.758], [2.307, 3.741, 17.154], [10.274, 7.324, 14.113], [5.392, 8.855, 15.393], [7.232, 9.774, 15.619], [3.958, 1.702, 13.994], [5.664, 6.002, 14.994], [9.279, 3.143, 18.188], [4.181, 5.632, 12.305], [0.462, 0.665, 15.473], [3.641, 5.688, 14.172], [7.192, 0.344, 13.946], [5.494, 7.372, 16.791], [9.015, 1.971, 10.915], [7.714, 2.164, 14.389], [1.832, 7.852, 19.98], [7.63, 5.517, 13.458], [5.702, 2.678, 14.75], [1.622, 5.45, 13.911], [6.575, 9.114, 17.601], [7.662, 7.627, 15.305]]}, "run_times": ["melt and quench of 2 cells with the learned potential PET-MAD, 64 runs (167 atoms): 2,352 to 5,204 s each on 4 vCPUs (AMD EPYC, Intel Xeon).", "r²SCAN relaxation, 128 runs (167 atoms): 99 to 1,208 s each on 16 vCPUs (AMD EPYC, Intel Xeon).", "HSE06 single point, 4 runs (167 atoms): 460 to 646 s each on 16 vCPUs (AMD EPYC)."]}